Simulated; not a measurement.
{"formula": "BaPd3Sb2", "space_group": "C2/m", "property": "optical response and colour of a metal", "method": {"name": "r²SCAN", "program": "dft", "known_error": "In our tests on 21 metals, its reflectance near 633 nm missed the measured one by 4 percentage points in the median, but by 19 to 28 in copper, TiN and AuAl₂, and in an earlier test by 38 in VN."}, "notes": ["The spectrum is that of independent particles, without local fields or spin–orbit coupling. The free electrons' damping isn't calculated, but taken as 0.1 eV. The transitions between bands are smeared by 0.1 eV, and their lifetimes, which would smooth peaks and dips, are left out.", "A reflectance is a flat surface's at normal incidence, and the colour is that of its mirror reflection in daylight. They and ε are means over polarisations. The film is free-standing and has that mean ε, and the sunlight is AM1.5G. The sphere is far smaller than the wavelength, and a value for a range is a mean over photon energy.", "The lowest plasmon is taken as the first energy at which ε₁ rises through zero with an ε₂ under 2, or under 5 if that zero is sharp. The strongest peak of energy loss can lie far higher. Over 8 eV ε₁ often grazes zero, so the plasmon can be many eV wide, and another zero could have counted. Its energy hasn't been tested against measurement."], "values": {"unscreened_plasma_energy_of_free_electrons_eV": 3.37, "least_unscreened_plasma_energy_over_polarisations_eV": 2.03, "polarisation_of_plasmon_and_onset": "in the direction in which the crystal conducts best", "lowest_plasmon_eV": 12.16, "interband_onset_eV": null, "reflectance_percent": {"450 nm": 38, "550 nm": 40, "633 nm": 45, "650 nm": 48}, "permittivity_at_633_nm": {"ε1": -1.6, "ε2": 9.0}, "interband_ε2": {"0.5 eV": 58, "0.75 eV": 36, "1 eV": 30, "1.25 eV": 19, "1.5 eV": 13, "2 eV": 8.6, "3 eV": 8.4, "5 eV": 6.1}, "plasmonic_quality_−ε1/ε2_at_633_nm": 0.18, "colour_CIELAB": {"L*": 70, "a*": 1, "b*": 3, "C*": 3}, "sunlight_absorbed_by_an_opaque_piece_percent": 46, "daylight_through_a_10_nm_film_percent": 42, "width_of_hyperbolic_range_eV": 0.0, "absorption_of_a_small_sphere_in_water_um2_per_um3": {"400 to 700 nm": 24, "700 to 1350 nm": 8.2}, "mean_interband_ε2_from_800_to_2500_nm": 28}, "structure": {"cell": {"a": 17.491, "b": 4.507, "c": 7.911, "beta": 114.83}, "sites": [["Ba", "4i", 0.1517, 0, 0.0746], ["Pd", "4i", 0.0299, 0, 0.3696], ["Pd", "4i", 0.3092, 0, 0.5437], ["Pd", "4i", 0.4106, 0, 0.3488], ["Sb", "4i", 0.182, 0, 0.6514], ["Sb", "4i", 0.4742, 0, 0.7925]], "relaxed_in": "r²SCAN", "starting_structure": "a calculated one from the Alexandria database"}, "ground_state": {"method": "r²SCAN", "program": "dft", "energy_above_hull_meV_per_atom": 48, "magnetic_order": "none"}, "notes_on_the_results": {"notes": ["The free electrons' plasma energy is 3.37 eV (4.9 along b, 2.4 at 11° from a and 2.0 at 14° from c). The plasmon is given for light polarised in the direction in which the crystal conducts best. That polarisation's ε₁ first rises through zero at 2.81 eV, but with an ε₂ of 7.5 that is too damped to count as a plasmon. The lowest zero that is sharp, or has little loss, is the plasmon at 12.16 eV.", "For light polarised in the direction in which the crystal conducts best, the ε₂ of the transitions between bands is already over 1 at 0.3 eV, the lowest energy that is looked at, so no onset is given. A clear window, in which it stays under 1 just above the plasmon, is looked for only where the plasmon lies under 5 eV.", "At 633 nm, by axis, ε is −3.3 + 7.6i along b, −3.3 + 11i at 13° from c and 1.7 + 8.4i at 37° from a. Depending on the polarisation, the reflectance runs from 36 to 51%, a contrast of 15 points.", "The absorption of a small sphere of it in water has no strong, clear peak between 0.5 and 5 eV, but rises to 60 μm² per μm³ by 5 eV. The sphere's plasmon needs ε₁ near −3.5 and a small ε₂.", "From 5.94 eV to 7.52 eV, ε₁ is negative for one polarisation and positive for another, and that is the widest of several such stretches. But to count as hyperbolic it has to be larger in size than ε₂ in both, and no such range is 0.05 eV wide. Within that stretch it comes nearest at 6.85 eV, where ε is −0.40 + 4.9i nearly perpendicular to the ab plane and 0.39 + 4.8i along b."]}, "run_times": {"this_property": ["r²SCAN single point with independent-particle optics (12 atoms, 240 k-points, 60-point k-mesh for the optics, 216 bands, k·p interpolation between the k-points): 53 s on 16 vCPUs (AMD EPYC)."]}}